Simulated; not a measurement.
{"formula": "Pu2NSCl2", "space_group": "Pmc2_1", "property": "relaxed structure and formation energy", "method": {"name": "r²SCAN+rVV10", "program": "dft", "known_error": "On compounds of Pa to Cm in our tests, with or without rVV10, it missed over 50 measured formation enthalpies by 0.07 to 0.08 eV per atom and 147 volumes by 2.2% on average."}, "notes": ["A learned potential took the relaxation's first steps, and DFT finished it. No distortion of lower symmetry was looked for, except any that an order of spins or orbitals brings, so the crystal may be unstable against one.", "The values with spin–orbit coupling rest on a further run, with no atom moved and the spins started along c. All the others leave it out. With Pa to Cm we haven't tested the coupling's effect on the formation energy against measurement, and it can differ much between functionals and between programs.", "The hull is built from a list of measured and predicted phases of these elements, in the same method. Most of those were relaxed by a learned potential and then loosely by DFT, which in a few left the potential's cell as it was.", "In our tests the cohesive energies of Th to Cm missed by up to 1 eV per atom.", "The density takes Pu's mass number as 244.", "A label such as Pu1 counts that element's sites, in the structure's order.", "Our list of phases has no other structure of this formula, so none was compared.", "A partly filled 5f shell has several states in r²SCAN, and a calculation can end in one that is up to 0.1 eV per atom above the lowest, with another gap and another ranking of the magnetic orders.", "The moments on plutonium are the spins alone, without the orbital moment, which opposes the spin and is usually as large or larger. The real moments on plutonium, and their order, may be quite different, or they may vanish. With five 5f electrons plutonium's real moment is about 1 μB at most, and with six it is zero, so a larger spin here doesn't mean a larger real moment.", "Plutonium has no stable isotope, so this crystal is radioactive.", "r²SCAN+rVV10 can choose the wrong magnetic order, or give one to a crystal that really has none."], "caution": "Some of these results are doubtful; see the notes after them.", "structure": {"cell": {"a": 3.86, "b": 9.962, "c": 7.045}, "sites": [["Pu", "2a", 0, 0.0708, 0], ["Pu", "2b", 0.5, 0.2429, 0.4047], ["N", "2a", 0, 0.1343, 0.3386], ["S", "2b", 0.5, 0.0721, 0.6999], ["Cl", "2a", 0, 0.4039, 0.5693], ["Cl", "2b", 0.5, 0.2939, 0.0286]], "relaxed_in": "r²SCAN+rVV10", "before_relaxation": {"source": "a calculated one from the Alexandria database", "space_group": "Pmc2_1", "cell": {"a": 3.833, "b": 10.842, "c": 7.012}, "sites": [["Pu", "2a", 0, 0.0641, 0], ["Pu", "2b", 0.5, 0.2244, 0.3968], ["N", "2a", 0, 0.124, 0.3313], ["S", "2b", 0.5, 0.0688, 0.6933], ["Cl", "2a", 0, 0.389, 0.5134], ["Cl", "2b", 0.5, 0.2701, 0.0211]]}}, "values": {"formation_energy_eV_per_atom": -2.051, "energy_above_hull_meV_per_atom": 95, "cohesive_energy_eV_per_atom": 5.04, "band_gap_eV": 0.1, "gap_is_direct": true, "least_direct_gap_eV": 0.1, "density_g_per_cm3": 7.42, "volume_Å3_per_atom": 22.58, "magnetic_order": "ferromagnetic", "kind_of_order_is_decided_in_this_method": false, "net_moment_μB_per_formula_unit": 9.0, "formation_energy_with_spin_orbit_eV_per_atom": -2.052, "band_gap_with_spin_orbit_eV": 0.0, "dimensions_of_bonding": 2, "is_polar": true, "nearest_neighbours_Å": {"Pu–N": 2.26, "Pu–S": 2.69, "Pu–Cl": 2.7}, "neighbours": {"Pu1": "2 N at 2.34 and 2.47 Å (134° apart), 4 S (2 at 2.78 and 2 at 2.86 Å) and 2 Cl at 2.95 Å", "Pu2": "2 N at 2.26 Å (117° apart), 1 S at 2.69 Å and 3 Cl (1 at 2.70 and 2 at 2.76 Å) [1 more S at 3.45 Å]", "N": "4 Pu (2 at 2.26, 1 at 2.34 and 1 at 2.47 Å)", "S": "5 Pu (1 at 2.69, 2 at 2.78 and 2 at 2.86 Å)", "Cl1": "2 Pu at 2.76 Å (89° apart)", "Cl2": "3 Pu (1 at 2.70 and 2 at 2.95 Å)"}, "shortest_distances_of_other_pairs_Å": {"Pu–Pu": 3.73}, "lowest_mixture_of_other_formulas": [{"formula": "PuCl3", "space_group": "P6_3/m", "share_of_atoms": 0.444, "formation_energy_eV_per_atom": -2.514, "structure_is_from": "the Materials Project"}, {"formula": "Pu2N2S", "space_group": "P-3m1", "share_of_atoms": 0.417, "formation_energy_eV_per_atom": -1.75, "structure_is_by_analogy": true}, {"formula": "Pu2S3", "space_group": "Pnma", "share_of_atoms": 0.139, "formation_energy_eV_per_atom": -2.157, "structure_is_by_analogy": true}], "energy_above_that_mixture_meV_per_atom": 95}, "notes_on_the_results": {"notes": ["The crystal's relaxation moved far from the starting structure.", "Through its 2 N, 4 S and 2 Cl, Pu1 shares faces with 4 Pu, edges with 4 Pu, and corners with 6 Pu. Through its 2 N, 1 S and 3 Cl, Pu2 shares edges with 6 Pu, and corners with 2 Pu (Pu–S–Pu 125°).", "The strongest bonds, judged by their lengths, form layers, and the shortest contact between those is Cl–Cl at 3.59 Å.", "The formation energy is relative to distorted δ-Pu (not its usual form, antiferromagnetic in r²SCAN+rVV10, unlike the real metal), N₂ molecules, orthorhombic S₈ and Cl₂ molecules.", "The magnetic order is undecided, since the lowest states are too close to rank with confidence.", "The band gap is direct, at Γ. Both edges of the gap belong to the majority spin. r²SCAN puts the filled 5f levels of plutonium too high and the empty ones too low, so the real gap may be much wider than r²SCAN's, as it was by 1.5 to 2 eV in our tests of three dioxides.", "With spin–orbit coupling it has no gap, as the valence and conduction bands, of both spins together, overlap by at least 0.10 eV."]}, "run_times": {"relaxation_and_ground_state": ["The learned potential PET-OMat, first guess at the structure, which DFT may not use (12 atoms): 9 s on 4 vCPUs (AMD EPYC).", "r²SCAN+rVV10 single point (12 atoms, 36 k-points, spin-polarised): 2.3 min on 4 vCPUs (Intel Xeon).", "r²SCAN+rVV10 single point, 28 runs (spin-polarised, light settings): from 73 s (12 atoms, 168 k-points) to 24 min (24 atoms, 90 k-points) on 16 vCPUs (Intel Xeon), summing to 2.9 h.", "r²SCAN+rVV10 relaxation, 4 runs (spin-polarised): from 5.4 min (12 atoms, 336 k-points, 2 steps) to 17 min (12 atoms, 144 k-points, 11 steps) on 16 vCPUs (Intel Xeon), summing to 42 min.", "r²SCAN+rVV10 single point with band energies, 3 runs (12 atoms, spin-polarised): from 1.8 min (120 k-points, bands at 20 k-points) to 14 min (336 k-points, bands at 175 k-points) on 16 vCPUs (Intel Xeon), summing to 19 min.", "r²SCAN+rVV10+SOC single point with band energies (12 atoms, 120 k-points, bands at 20 k-points): 21 min on 16 vCPUs (Intel Xeon).", "Together these used 68 vCPU-hours."]}}